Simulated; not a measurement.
{"formula": "BaSr2CoF8", "space_group": "P2/m", "property": "altermagnetism and spin splitting", "method": {"name": "r²SCAN+U (U = 2.3 eV on Co)", "program": "dft", "known_error": "Its classing of a given order agreed with a second analysis for all 137 antiferromagnets in our tests, so it is as sure as the calculated order and structure."}, "notes": ["The remaining notes are on the crystal's structure and ground state.", "In our tests on five chlorides and bromides, the gap in r²SCAN with a U was up to 1.5 eV too narrow. We have tested no fluoride, whose gap may be several eV too narrow.", "r²SCAN+U can choose the wrong magnetic order, or give one to a crystal that really has none."], "values": {"is_altermagnet": false, "largest_spin_moment_within_a_sphere_μB": 2.66}, "structure": {"cell": {"a": 4.215, "b": 7.946, "c": 5.637, "beta": 95.58}, "sites": [["Ba", "1a", 0, 0, 0], ["Sr", "2l", 0.5, 0.2692, 0.5], ["Co", "1b", 0, 0.5, 0], ["F", "2m", 0.4756, 0, 0.7299], ["F", "2n", 0.4183, 0.5, 0.2193], ["F", "4o", 0.0418, 0.2871, 0.7595]], "relaxed_in": "r²SCAN+U (U = 2.3 eV on Co)", "starting_structure": "a calculated one from the Alexandria database"}, "ground_state": {"method": "r²SCAN+U", "program": "dft", "energy_above_hull_meV_per_atom": 87, "magnetic_order": "antiferromagnetic"}, "notes_on_the_results": {"notes": ["In the calculated order, spins are opposed in all of the Co–Co pairs at 4.21 Å and in all at 5.64 Å. The real crystal's pattern can be another.", "It isn't an altermagnet, since a translation takes one spin's atoms to the other's, which makes the two spins' bands the same at every k-point. None of the orders that were searched is one."]}}